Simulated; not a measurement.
{"material": "amorphous SiO₂/largely crystalline HfO₂ with an oxide layer of Ce, at 3.6×10¹⁴ cations/cm²", "family": "thinner and thicker dipole layers between amorphous silica and largely crystalline hafnia", "design": {"dopant": "Ce", "codopant": null, "share": 50, "cations": 4}, "added_cations_1e14_per_cm2": {"Ce": 3.63}, "method": "Learned potentials made this structure. NEP89 quenched the two films, and PET-MAD relaxed them, and then, with every mass set to 25 u, melted the middle of the stack at 5000 K, held it at 3200 K for 4.5 ps, cooled it to 1400 K in 9 ps and then to 100 K, and relaxed it. r²SCAN at 500 eV (PAW, Γ point, dipole correction) then relaxed it for up to 12 steps, towards 0.12 eV/Å. Atoms tagged 0 stayed where the potentials put them, and those tagged 2 moved as one body. The undoped stacks' and crystalline oxides' values were calculated beforehand in the DFT code, with the same PAW files. A threshold shift is the vacuum step of a blank, which is the same stack with a layer of HfO₂, less this stack's. The blank's layer has as many cations as this one. What HSE06 adds to the blank is taken from a blank with eight. No cell was tested for whether bonds still join the silica to the hafnia.", "check_against_measurements": "At this dose the method failed its check. With La, Al and Y, mean shifts from the blank were 0.165 V off, where predicting no shift gives 0.166, though the three came out in the measured order. From the stack with no layer, which wasn't the check's zero, they were 0.05 V off. The measured values were interpolated or scaled from other doses, and the other elements and quantities are unchecked at this one. No measured shift was compared for Ce.", "limits": "There is no silicon channel, gate metal or fixed charge, and the layer was put at the interface by hand. The potentials have no explicit long-range electrostatics. PET-MAD's energies favour large dipoles more than r²SCAN's do, so it probably exaggerates differences between layers. The slab's free faces can set its gap. The melt's height is fixed by an assumed volume for each oxide, which the added thickness mostly repeats.", "note": "This is one small glass. Its step scatters from glass to glass by 0.6 to 1.2 V, depending on the layer, so only the mean of many is a prediction. A state's shares are as the DFT code divides it among the atoms, and another division would give other shares.", "zero_of_the_shifts": "The blank only adds HfO₂ to HfO₂, which should shift nothing, yet its vacuum step lies 0.21 ± 0.05 V from that of the stack with no layer, for an unknown cause. So the zero of these shifts is unsure by about that much, and those from the blank were mostly more negative than the measured ones.", "threshold_shift_of_all_cells_V": {"mean": -0.343, "standard_error": 0.061, "cells": 125, "mean_from_the_stack_with_no_layer": -0.133}, "r2SCAN": {"vacuum_step_hafnia_less_silica_eV": -1.991, "slab_gap_eV": 1.154, "highest_filled_state_shares": {"Si": 0.03, "O": 0.93, "Hf": 0.0, "Ce": 0.04}, "lowest_empty_state_shares": {"Si": 0.0, "O": 0.04, "Hf": 0.0, "Ce": 0.96}, "threshold_shift_V": 0.634, "largest_force_left_eV_per_angstrom": 0.098, "dopants": {"Ce": {"effective_coordination_number": 4.75, "oxygen_bond_angstrom": 2.238, "share_of_its_oxygens_on_Si": 0.7, "share_of_its_oxygens_on_Hf": 0.4}}, "Si_O_Si_bridges": 38, "oxygens_on_one_Si": 19, "O_O_bonds": 0}, "structure_from_the_learned_potentials": {"cell_angstrom": [10.5, 10.5, 28.0], "elements": "Si Si O O O O Si Si O Si Si Si O O Si O O O O O Si Si Si O Si Si O O Si Si O Si O O O O O Si Si O O O O O O O O O O O Si O Si O O O Si O O O Si O O O O O O O O Si Si O O O O O O O O Hf Hf O Hf Hf O O Hf O O Hf Hf O O O Hf O O O O O O O Hf O O Hf Hf Hf Hf O O Hf Hf O O O Hf Hf O O O O O O Hf O O Hf Hf O O O O Hf O O Hf O O O Hf O Hf O O O O Ce O O O Ce Ce Ce O O", "tags": "010100010111011111010101011000001110111100011011101101011010000110011010122222112222222112211212121211111112222112212221112122121212211111221111111111111111", "positions_angstrom": [[0.085, 1.847, 6.379], [1.019, 8.071, 9.35], [5.733, 1.923, 9.041], [9.046, 3.927, 12.389], [9.48, 2.924, 5.747], [9.494, 8.159, 6.318], [8.336, 3.964, 6.374], [1.957, 0.106, 14.843], [6.788, 7.422, 6.089], [2.368, 2.478, 11.079], [6.807, 1.792, 10.3], [8.91, 2.687, 13.402], [6.843, 3.628, 5.8], [3.627, 7.435, 12.467], [4.421, 8.231, 11.3], [3.726, 9.694, 11.121], [5.022, 2.704, 15.506], [3.069, 9.456, 15.343], [8.656, 5.58, 6.27], [7.347, 9.434, 13.634], [0.212, 9.227, 6.67], [9.563, 4.881, 11.175], [4.4, 2.756, 8.646], [3.474, 1.675, 12.04], [8.275, 7.118, 6.75], [8.891, 7.287, 9.777], [1.19, 8.861, 10.729], [4.267, 8.167, 5.307], [3.259, 9.254, 6.057], [3.869, 7.798, 8.426], [1.657, 8.867, 5.946], [5.261, 3.991, 6.061], [6.663, 3.162, 11.188], [8.439, 5.948, 10.619], [10.129, 8.507, 12.922], [4.216, 2.88, 5.436], [5.936, 8.461, 11.897], [6.461, 3.456, 15.377], [6.303, 3.991, 12.531], [3.39, 3.087, 9.899], [1.594, 2.156, 5.83], [10.28, 0.24, 6.183], [2.362, 7.375, 8.854], [4.691, 7.698, 9.811], [5.148, 7.515, 15.076], [8.092, 7.309, 8.371], [8.33, 1.685, 9.664], [1.186, 6.83, 14.235], [2.107, 10.184, 13.21], [3.715, 9.208, 7.628], [3.504, 0.13, 12.419], [8.864, 8.74, 10.482], [5.203, 6.975, 5.986], [4.888, 10.425, 13.282], [8.313, 3.641, 7.955], [6.691, 5.542, 12.645], [6.296, 9.959, 12.541], [0.012, 2.103, 7.98], [10.429, 6.888, 9.37], [4.516, 6.73, 7.426], [3.172, 1.799, 6.106], [5.078, 5.465, 5.361], [3.427, 1.845, 7.717], [0.084, 5.903, 11.983], [9.938, 3.823, 9.968], [3.462, 0.288, 5.55], [4.916, 3.97, 7.673], [3.444, 5.587, 14.971], [6.604, 0.518, 11.317], [9.313, 2.744, 8.848], [10.397, 6.953, 13.225], [0.502, 9.185, 8.288], [7.172, 3.116, 13.83], [4.461, 4.273, 20.88], [1.985, 2.517, 22.638], [4.794, 6.022, 22.692], [10.044, 2.515, 22.692], [1.985, 6.02, 22.638], [3.205, 7.493, 16.926], [1.966, 4.304, 18.394], [3.351, 9.519, 21.165], [7.234, 9.521, 22.636], [5.939, 7.768, 22.266], [0.687, 4.265, 22.267], [4.461, 0.77, 20.881], [1.933, 7.77, 20.679], [0.686, 7.766, 22.266], [6.263, 5.064, 15.492], [9.149, 6.468, 14.226], [0.69, 0.766, 22.268], [8.602, 9.518, 21.165], [2.338, 1.677, 14.819], [6.069, 5.723, 18.125], [9.714, 0.767, 20.88], [4.17, 9.431, 17.145], [7.184, 7.766, 20.679], [3.146, 9.396, 18.931], [1.985, 9.518, 22.638], [0.643, 2.377, 18.207], [7.235, 6.021, 22.639], [0.548, 10.351, 15.595], [0.671, 7.9, 16.824], [7.362, 4.263, 18.547], [9.636, 2.862, 14.816], [5.619, 0.413, 17.466], [1.85, 7.594, 18.523], [4.466, 2.296, 17.463], [3.35, 6.022, 21.165], [5.936, 0.768, 22.267], [4.793, 9.518, 22.692], [7.231, 2.518, 22.637], [3.118, 7.46, 14.38], [9.826, 9.473, 16.991], [10.044, 6.016, 22.69], [1.934, 4.269, 20.682], [1.962, 3.65, 12.157], [8.6, 2.516, 21.166], [8.601, 6.017, 21.164], [4.791, 2.522, 22.693], [5.607, 8.141, 17.648], [3.087, 0.782, 17.181], [8.521, 2.544, 19.017], [9.711, 4.264, 20.881], [3.079, 2.505, 19.066], [3.351, 2.521, 21.165], [7.183, 0.768, 20.68], [8.907, 4.577, 17.187], [5.936, 4.27, 22.268], [9.659, 2.759, 16.802], [7.181, 4.27, 20.682], [8.364, 6.023, 19.142], [1.934, 0.771, 20.68], [9.712, 7.768, 20.878], [7.306, 7.628, 18.496], [0.922, 4.202, 16.513], [3.688, 4.24, 17.241], [7.319, 0.951, 18.456], [9.116, 1.265, 12.726], [4.462, 7.77, 20.878], [10.044, 9.516, 22.692], [1.737, 0.798, 18.649], [0.683, 5.928, 18.447], [4.712, 6.063, 16.668], [8.099, 9.536, 18.934], [8.517, 7.866, 16.856], [0.514, 9.69, 18.579], [4.788, 3.83, 12.972], [3.0, 3.564, 14.023], [3.098, 6.017, 19.068], [1.183, 1.42, 10.785], [8.873, 0.788, 17.081], [6.992, 7.212, 13.921], [10.248, 6.049, 16.327], [10.26, 10.175, 11.541], [5.943, 2.666, 18.738], [7.361, 2.837, 16.58]]}, "structure_after_r2SCAN": {"cell_angstrom": [10.5, 10.5, 28.0], "elements": "Si Si O O O O Si Si O Si Si Si O O Si O O O O O Si Si Si O Si Si O O Si Si O Si O O O O O Si Si O O O O O O O O O O O Si O Si O O O Si O O O Si O O O O O O O O Si Si O O O O O O O O Hf Hf O Hf Hf O O Hf O O Hf Hf O O O Hf O O O O O O O Hf O O Hf Hf Hf Hf O O Hf Hf O O O Hf Hf O O O O O O Hf O O Hf Hf O O O O Hf O O Hf O O O Hf O Hf O O O O Ce O O O Ce Ce Ce O O", "tags": "010100010111011111010101011000001110111100011011101101011010000110011010122222112222222112211212121211111112222112212221112122121212211111221111111111111111", "positions_angstrom": [[0.085, 1.847, 6.379], [1.016, 8.049, 9.324], [5.733, 1.923, 9.041], [9.304, 3.914, 12.27], [9.48, 2.924, 5.747], [9.494, 8.159, 6.318], [8.336, 3.964, 6.374], [2.264, -0.064, 14.749], [6.788, 7.422, 6.089], [2.427, 2.457, 11.054], [6.846, 1.877, 10.255], [9.117, 2.645, 13.207], [6.843, 3.628, 5.8], [3.928, 7.274, 12.333], [4.626, 8.199, 11.222], [3.802, 9.602, 11.062], [5.374, 2.39, 15.154], [3.285, 9.169, 15.039], [8.656, 5.58, 6.27], [7.475, 9.597, 13.561], [0.212, 9.227, 6.67], [9.724, 4.889, 11.05], [4.4, 2.756, 8.646], [3.575, 1.62, 11.925], [8.275, 7.118, 6.75], [8.91, 7.265, 9.747], [1.192, 8.762, 10.753], [4.267, 8.167, 5.307], [3.259, 9.254, 6.057], [3.869, 7.798, 8.426], [1.657, 8.867, 5.946], [5.261, 3.991, 6.061], [6.855, 3.319, 11.04], [8.525, 5.924, 10.612], [9.993, 8.27, 12.999], [4.216, 2.88, 5.436], [6.127, 8.553, 11.79], [6.741, 3.263, 15.165], [6.52, 4.1, 12.425], [3.395, 3.12, 9.88], [1.594, 2.156, 5.83], [10.28, 0.24, 6.183], [2.362, 7.375, 8.854], [4.812, 7.688, 9.725], [5.528, 7.679, 14.946], [8.092, 7.309, 8.371], [8.36, 1.67, 9.636], [1.5, 6.681, 13.995], [2.15, 10.162, 13.092], [3.715, 9.208, 7.628], [3.565, 0.078, 12.317], [8.898, 8.698, 10.491], [5.203, 6.975, 5.986], [4.937, 10.402, 13.212], [8.313, 3.641, 7.955], [6.922, 5.634, 12.705], [6.368, 10.043, 12.479], [0.012, 2.103, 7.98], [10.43, 6.87, 9.286], [4.516, 6.73, 7.426], [3.172, 1.799, 6.106], [5.078, 5.465, 5.361], [3.427, 1.845, 7.717], [0.314, 5.886, 11.77], [10.045, 3.832, 9.858], [3.462, 0.288, 5.55], [4.916, 3.97, 7.673], [3.886, 5.399, 14.873], [6.618, 0.658, 11.316], [9.313, 2.744, 8.848], [10.622, 6.788, 13.112], [0.502, 9.185, 8.288], [7.447, 3.111, 13.63], [5.062, 3.851, 20.463], [2.585, 2.096, 22.22], [5.394, 5.6, 22.274], [10.644, 2.093, 22.275], [2.586, 5.598, 22.221], [3.528, 7.228, 16.556], [2.436, 3.841, 18.001], [3.951, 9.097, 20.747], [7.834, 9.099, 22.219], [6.539, 7.346, 21.849], [1.288, 3.843, 21.85], [5.062, 0.348, 20.463], [2.534, 7.348, 20.262], [1.287, 7.344, 21.849], [6.518, 4.822, 15.485], [9.489, 6.081, 14.113], [1.29, 0.344, 21.85], [9.202, 9.096, 20.747], [2.715, 1.48, 14.745], [6.534, 5.324, 18.038], [10.314, 0.345, 20.462], [4.745, 9.019, 16.617], [7.784, 7.344, 20.262], [3.659, 9.026, 18.528], [2.585, 9.096, 22.22], [1.2, 1.982, 17.848], [7.836, 5.599, 22.222], [0.97, 10.298, 15.72], [0.938, 7.544, 16.57], [7.855, 3.84, 18.158], [9.976, 2.643, 14.551], [6.172, -0.031, 17.038], [2.281, 7.299, 18.159], [5.015, 1.849, 17.113], [3.951, 5.6, 20.748], [6.537, 0.347, 21.85], [5.393, 9.097, 22.274], [7.832, 2.096, 22.219], [3.463, 7.209, 14.243], [10.138, 9.079, 16.866], [10.645, 5.594, 22.272], [2.534, 3.847, 20.264], [2.073, 3.576, 12.194], [9.201, 2.094, 20.748], [9.202, 5.595, 20.747], [5.391, 2.1, 22.275], [5.914, 7.646, 17.527], [3.674, 0.354, 16.793], [9.058, 2.11, 18.6], [10.312, 3.843, 20.463], [3.617, 2.034, 18.673], [3.952, 2.099, 20.747], [7.784, 0.346, 20.263], [9.465, 4.046, 16.886], [6.536, 3.848, 21.851], [10.165, 2.229, 16.494], [7.782, 3.848, 20.264], [8.945, 5.633, 18.684], [2.534, 0.349, 20.262], [10.313, 7.346, 20.46], [7.72, 7.155, 18.147], [1.491, 3.841, 16.1], [4.168, 3.78, 16.945], [7.762, 0.552, 18.129], [9.164, 1.225, 12.509], [5.063, 7.349, 20.461], [10.644, 9.094, 22.274], [2.293, 0.326, 18.233], [1.264, 5.518, 18.095], [4.993, 5.708, 16.727], [8.696, 9.098, 18.532], [8.752, 7.558, 16.408], [1.002, 9.248, 18.368], [5.019, 3.832, 12.836], [3.266, 3.415, 13.977], [3.726, 5.674, 18.571], [1.238, 1.398, 10.779], [9.192, 0.396, 16.681], [7.494, 7.394, 13.846], [10.658, 5.615, 16.033], [10.308, 10.145, 11.48], [6.44, 2.186, 18.488], [7.644, 2.552, 16.312]]}, "run_times": ["melt and quench of 2 cells with the learned potential PET-MAD, 64 runs (156 atoms): 2,606 to 5,207 s each on 4 vCPUs (AMD EPYC, Intel Xeon).", "r²SCAN relaxation, 128 runs (156 atoms): 310 to 4,120 s each on 16 vCPUs (AMD EPYC, Intel Xeon).", "HSE06 single point, 4 runs (156 atoms): 414 to 1,351 s each on 16 vCPUs (AMD EPYC)."]}